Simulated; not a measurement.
{"reaction": "[Cu(C₂H₃N₃)₂(H₂O)₃]²⁺ ⇌ [Cu(C₂H₂N₃)(C₂H₃N₃)(H₂O)₃]⁺ + H⁺", "what": "Loss of a proton from Cu(II) with 2 × 1,2,4-triazole, at a net charge of +2", "ligand": {"name": "1,2,4-triazole", "as_a_neutral_molecule": "C₂H₃N₃", "SMILES_without_its_movable_protons,_and_with_its_donors_numbered": "c1[n:3]c[n-:1][n:2]1"}, "about": "An equilibrium in water at 25 °C and infinite dilution, of the sort that decides what wet etches, cleans and polishes dissolve and keep in solution. A complex here has one central atom, and is given in its lowest form found, with whatever number of bound waters that has. Ions and ligands are crossed to fill series, so many of these species would really precipitate, polymerise or react further, or form too slowly to be seen, and none of that is considered.", "series": ["Loss of a proton from M(II) with 2 × 1,2,4-triazole, at a net charge of +2", "Loss of a proton from Cu(II) with 2 × L, at a net charge of +2", "Loss of a proton from Cu(II) with n × 1,2,4-triazole, at a net charge of +2", "Loss of a proton from Cu(II) with 2 × 1,2,4-triazole, at a net charge of q"], "method": {"solvent": "There are two models of the water, both inside a continuum. The fuller one gives each solute 12 explicit outer waters, beyond any that are bound to its centre. The other has no outer waters. The continuum has no hydrogen bonds, and hydrates small or highly charged ions too weakly, so without outer waters a reaction that neutralises charge is often too favourable by many powers of ten.", "structures": "The learned potential OrbMol-v2, with a cheap continuum and corrections from DFT, searched the number of bound waters, the donors, the protons' places, the shape and the conformation. The lowest forms were then relaxed in B3LYP-D4 by PySCF, in C-PCM water with SMD's radii, with def2-SVP on H to F, def2-TZVP on heavier atoms (less the main groups' f functions), and diffuse functions on N, chalcogens and halogens. They were ranked by their free energy in ωB97M-V, the main method, less 8 kJ/mol for each bound water, which is our estimate of its gain from outer waters. The lowest was given outer waters, as were any close second and any likely form with one or two more bound waters, which may last only among outer ones. The lowest of those was then taken, by that method and the potential's vibrations, or by DFT's own where those were in doubt. It's used in every method. The model with no outer waters uses the form from which that cluster was begun, which needn't be its own lowest. Except under its clusters, a species is described below as it is with no outer waters.", "outer_waters": "The learned potential searched about 250 arrangements of the outer waters on that form, and B3LYP-D4 relaxed the whole of the likeliest cluster in which the solute keeps its protons and ligands. Its vibrations are from one-sided differences of DFT's forces, less the potential's estimate of their anharmonic error. A solute X has the chemical potential of X(H₂O)₁₂, less that of (H₂O)₁₂ at a twelfth of the liquid's concentration. One minimum so stands for the liquid's many arrangements. Bound waters may come off as it relaxes, which leaves more than 12 outer ones, and those further ones are subtracted at water's own chemical potential. The solute's conformation isn't searched again among the waters, so it may keep an inner hydrogen bond that they would really open. A free ligand, or an ion with only water's ligands, usually has the mean of two or three independent searches. Any CCSD(T) value with outer waters is ωB97M-V's, plus what CCSD(T) changes in the reaction without them, in which each proton is for this counted as H₃O⁺ less H₂O. There is none if a species has another form among the waters.", "free_energies": "All methods share the terms for nuclear motion: a rigid rotor with B3LYP-D4's unscaled harmonic vibrations, from differences of its forces, with Grimme's free-rotor entropy for modes under about 100 cm⁻¹. Small imaginary wavenumbers, which waters' nearly free turns often give, count as real. The terms include the spin's multiplicity and the symmetry number, which for a complex and its clusters is that of its donors on the nearest ideal polyhedron, halved if it's chiral and its ligand isn't. A linear complex has the whole molecule's, if that is larger. Other forms, conformers and orbital degeneracy aren't counted. Solutes are at 1 mol/L, and water is the pure liquid.", "energies": "Final energies are single points by PySCF, in the def2-TZVPD basis with density fitting, in SMD's continuum of water at 25 °C, with SMD18's radii for Br and I and at least 2 Å for each metal. Elements past Kr have def2's scalar-relativistic core potentials, and there is no other relativity, no spin–orbit coupling and no counterpoise correction. The second continuum is C-PCM, with 1.2 times the van der Waals radii (1.32 Å for H, and at least 2.4 Å for metals) and no surface tensions. The values in a vacuum are on the same structures. There most ions with two or more negative charges don't bind their last electrons, which only the basis holds in. Open shells are unrestricted. Several fillings of the centre's open shell were tried where its levels lie close.", "water": "With outer waters, a water molecule's chemical potential is the step from (H₂O)₁₂ to (H₂O)₁₃, by the means of about 16 searches of each. Without them, it's that of one molecule in the continuum, at 55.34 mol/L.", "protons": "With outer waters, the proton's chemical potential is calculated, as the step from (H₂O)₁₂ to H⁺(H₂O)₁₂. Without them it isn't calculated: its hydration free energy is −1112.5 kJ/mol, which Tissandier and colleagues derived from measurements (as given by Kelly, Cramer and Truhlar, J. Phys. Chem. B 111, 408).", "properties": "Charges, spins and Wiberg's bond orders are of ωB97M-V's orbitals in SMD, in intrinsic atomic orbitals that are built on the free atoms' Hartree–Fock orbitals. The frontier levels are that calculation's too, where the lowest empty one is often a diffuse state, and the dipole is about the centre of mass.", "tests": "Of 464 species that were searched again with twice the starts, 13 came out over 14 kJ/mol lower with outer waters, which is 2.5 powers of ten in a constant, and 13 as much higher. The largest fall was 25 kJ/mol. Of 925 searches of outer waters on ions that had several, 1 ended over 25 kJ/mol above their middle one, or the lower of two. Such a stray is left out, but wouldn't be noticed in a complex with a ligand, which nearly always has only one. In 189 reactions with no outer waters, ωB97M-V/def2-QZVPPD was 2.9 kJ/mol from the main method on average (4.2% of their free energies' mean size). In 189 reactions with no outer waters, ωB97M-V by Psi4 was 0.9 kJ/mol from the main method on average (1.3% of their free energies' mean size).", "runs": "The runs below include those on rival forms, whose warnings needn't apply to the forms that are used."}, "results": [{"model": "with 12 outer waters", "equation": "[Cu(C₂H₃N₃)₂(H₂O)₃]²⁺ ⇌ [Cu(C₂H₂N₃)(C₂H₃N₃)(H₂O)₃]⁺ + H⁺", "known_error": "Against 183 pKa values of complexes and oxoacids that were measured, or follow from measured constants, ωB97M-V's values with 12 outer waters were 1.6 powers of ten off on average (26% of their mean size), with a mean error of −0.3. The other methods' average misses were: PBE0-D3(BJ) 2.2, r²SCAN-D4 2.6, CCSD(T) 2.1 (on 81). Between like-charged cases that differ only in the ion or the ligand, the 1548 changes were off by 55% of their measured mean size, and 90% of the 1221 of a power of ten or more had the right sign. Within one oxidation state, the 563 changes were off by 80% of their measured mean size, and 85% of the 362 of a power of ten or more had the right sign. The check of ωB97M-V, whose marks were 2 powers of ten, 50% and 85%, was missed. For the 27 with this case's charges, the mean error was −0.4, with a standard deviation of 1.6. For the 11 with this ion, the mean error was −1.4, with a standard deviation of 2.6. Too few have this ligand to give an error for those.", "scatter": "Independent searches of one solute's outer waters scatter by about 6 kJ/mol, which here is a standard deviation of about 1.4 in the value.", "pKa": {"ωB97M-V": 4.4, "PBE0-D3(BJ)": 2.3, "r²SCAN-D4": 1.8}, "agreement": "The 3 methods agree in sign, and span 2.6, or 59% of ωB97M-V's value. They share the structures and the model of the water, whose errors aren't in that spread."}, {"model": "with no outer waters", "equation": "[Cu(C₂H₃N₃)₂(H₂O)₃]²⁺ ⇌ [Cu(C₂H₂N₃)(C₂H₃N₃)(H₂O)₃]⁺ + H⁺", "known_error": "Against 184 pKa values of complexes and oxoacids that were measured, or follow from measured constants, ωB97M-V's values with no outer waters were 3.7 powers of ten off on average (61% of their mean size), with a mean error of −1.6. The other methods' average misses were: PBE0-D3(BJ) 3.7, r²SCAN-D4 3.6, LC-ωPBE-D3(BJ) 3.8, CCSD(T) 4.3 (on 98). Between like-charged cases that differ only in the ion or the ligand, the 1583 changes were off by 91% of their measured mean size, and 87% of the 1256 of a power of ten or more had the right sign. Within one oxidation state, the 564 changes were off by 118% of their measured mean size, and 85% of the 363 of a power of ten or more had the right sign. The check of ωB97M-V, whose marks were 2 powers of ten, 50% and 85%, was missed. For the 27 with this case's charges, the mean error was −3.1, with a standard deviation of 2.6. For the 11 with this ion, the mean error was −0.8, with a standard deviation of 3.1. Too few have this ligand to give an error for those.", "pKa": {"ωB97M-V": 2.4, "PBE0-D3(BJ)": 4.7, "r²SCAN-D4": 3.2, "LC-ωPBE-D3(BJ)": 5.6}, "agreement": "The 4 methods agree in sign, and span 3.2, or 133% of ωB97M-V's value. They share the structures and the model of the water, whose errors aren't in that spread.", "in_another_continuum": {"ωB97M-V in C-PCM": 1.2}}], "free_energy's_parts_kJ_per_mol": {"ωB97M-V energy in a vacuum": 747.9, "ωB97M-V SMD solvation": 434.5, "the protons' cited hydration": -1112.5, "B3LYP-D4 nuclear motion, with spin and symmetry": -56.1, "total with no outer waters": 13.8, "ωB97M-V change to the model with outer waters": 11.1, "total with 12 outer waters": 24.9}, "species": [{"species": "[Cu(C₂H₃N₃)₂(H₂O)₃]²⁺", "spin": "doublet", "spins_tried": ["doublet"], "ωB97M-V_⟨S²⟩": 0.752, "coordination_number": 5, "shape": "square pyramidal", "opposite_each_other": ["H₂O and H₂O", "ring N (like atom 1) of C₂H₃N₃ and ring N (like atom 3) of C₂H₃N₃"], "bonds_to_the_centre": [{"donor": "ring N (like atom 3) of C₂H₃N₃", "B3LYP-D4_lengths_Å": [1.975], "ωB97M-V_bond_orders": [0.25]}, {"donor": "ring N (like atom 1) of C₂H₃N₃", "B3LYP-D4_lengths_Å": [1.983], "ωB97M-V_bond_orders": [0.25]}, {"donor": "H₂O", "B3LYP-D4_lengths_Å": [2.052, 2.068, 2.261], "ωB97M-V_bond_orders": [0.17, 0.16, 0.07]}], "ωB97M-V_charges_e": {"Cu": 1.41, "C₂H₃N₃, on average": 0.19, "H₂O, on average": 0.07}, "ωB97M-V_spin_on_the_centre": 0.75, "the_ligands'_movable_protons_are_on": {"ring N (like atom 3)": 1, "ring N (like atom 1)": 1}, "most_positive_proton": {"on": "O", "ωB97M-V_charge_e": 0.44, "B3LYP-D4_bond_length_Å": 0.972}, "ωB97M-V_levels_eV": {"highest filled": -10.748, "lowest empty": -1.033}, "ωB97M-V_dipole_D": 9.32, "ωB97M-V_SMD_solvation_energy_kJ_per_mol": -784.7, "B3LYP-D4_zero_point_energy_kJ_per_mol": 521.3, "symmetry_number": 1, "searched": {"relaxations by the learned potential": 792, "constitutions ranked by DFT": 85, "forms that DFT began to relax": 11}, "other_forms": [{"form": "[Cu(C₂H₃N₃)₂(H₂O)₄]²⁺", "spin": "doublet", "shape": "octahedral", "donors": {"ring N (like atom 1) of C₂H₃N₃": 2, "H₂O": 4}, "the_ligands'_movable_protons_are_on": {"ring N (like atom 3)": 2}, "free_energy_above_it_with_no_outer_waters_kJ_per_mol": {"ωB97M-V": 7.9, "PBE0-D3(BJ)": 10.4, "r²SCAN-D4": 6.9, "LC-ωPBE-D3(BJ)": 14.5}}, {"form": "[Cu(C₂H₃N₃)₂(H₂O)₃]²⁺", "spin": "doublet", "shape": "square pyramidal", "donors": {"ring N (like atom 1) of C₂H₃N₃": 2, "H₂O": 3}, "the_ligands'_movable_protons_are_on": {"ring N (like atom 3)": 2}, "free_energy_above_it_with_no_outer_waters_kJ_per_mol": {"ωB97M-V": 5.3, "PBE0-D3(BJ)": 4.0, "r²SCAN-D4": 3.1, "LC-ωPBE-D3(BJ)": 5.0}}], "B3LYP-D4_harmonic_wavenumbers_cm⁻¹": "15 30 42 54 68 80 84 87 102 150 166 180 208 219 224 234 262 309 316 336 346 370 468 541 608 632 635 650 679 700 704 705 828 886 903 908 911 981 985 994 1024 1080 1082 1125 1161 1167 1196 1231 1293 1335 1351 1430 1446 1524 1546 1568 1578 1580 1581 1588 3284 3289 3292 3304 3439 3573 3579 3731 3758 3779 3804 3836", "B3LYP-D4_atoms_Å": "Cu 0.000 0.000 0.000; C -3.556 0.016 1.901; N -2.856 0.609 2.907; C -1.583 0.723 2.476; N -1.516 0.219 1.260; N -2.755 -0.228 0.893; H -4.619 -0.211 1.946; H -0.763 1.157 3.043; C 2.676 -0.386 -1.240; N 1.405 -0.006 -1.387; C 1.299 0.359 -2.701; N 2.433 0.223 -3.355; N 3.284 -0.248 -2.417; H 3.153 -0.748 -0.332; H 0.379 0.723 -3.154; O 1.227 0.987 1.340; O 0.569 -2.031 0.812; O -1.408 -0.516 -1.401; H -3.220 0.912 3.812; H 4.258 -0.455 -2.644; H 1.781 0.368 1.845; H 1.849 1.605 0.920; H -0.176 -2.513 1.206; H 0.934 -2.636 0.146; H -1.226 -1.358 -1.852; H -2.230 -0.647 -0.871", "forms_compared_with_outer_waters": {"about": "Each is from its own search, and as DFT left it. Their free energies are by ωB97M-V and the learned potential's vibrations, and are unsure by about 10 kJ/mol. ", "forms": [{"form": "[Cu(C₂H₃N₃)₂(H₂O)₃]²⁺", "spin": "doublet", "shape": "square pyramidal", "donors": {"ring N (like atom 1) of C₂H₃N₃": 1, "ring N (like atom 3) of C₂H₃N₃": 1, "H₂O": 3}, "the_ligands'_movable_protons_are_on": {"ring N (like atom 3)": 1, "ring N (like atom 1)": 1}, "free_energy_kJ_per_mol": 0}, {"form": "[Cu(C₂H₃N₃)₂(H₂O)₄]²⁺", "spin": "doublet", "shape": "octahedral", "donors": {"ring N (like atom 1) of C₂H₃N₃": 2, "H₂O": 4}, "the_ligands'_movable_protons_are_on": {"ring N (like atom 3)": 2}, "free_energy_kJ_per_mol": 11}]}, "its_clusters_with_outer_waters": [{"hydrogen_bonds_given_to_the_outer_waters": 7, "hydrogen_bonds_taken_from_them": 3, "ωB97M-V_charge_on_them_e": 0.4, "B3LYP-D4_bonds_to_the_centre_Å": {"ring N (like atom 3) of C₂H₃N₃": [1.984], "ring N (like atom 1) of C₂H₃N₃": [1.99], "H₂O": [2.025, 2.034, 2.32]}, "ωB97M-V_chemical_potential_less_that_with_no_outer_waters_kJ_per_mol": -24.1}], "the_first_cluster's_B3LYP-D4_atoms_Å": "Cu 0.000 0.000 0.000; C -3.268 0.449 2.354; N -2.353 0.777 3.302; C -1.145 0.661 2.712; N -1.321 0.279 1.462; N -2.663 0.144 1.228; H -4.343 0.439 2.519; H -0.190 0.854 3.193; C 2.285 -0.969 -1.624; N 1.296 -0.079 -1.500; C 1.321 0.632 -2.660; N 2.271 0.222 -3.477; N 2.868 -0.787 -2.802; H 2.573 -1.726 -0.900; H 0.638 1.447 -2.889; O 1.492 0.064 1.368; O -0.258 -2.305 -0.066; O -1.485 0.464 -1.310; H -2.543 1.061 4.293; H 3.614 -1.344 -3.263; H 1.648 -0.870 1.671; H 2.363 0.398 1.013; H -1.226 -2.484 0.052; H -0.034 -2.657 -0.961; H -1.501 -0.143 -2.108; H -2.332 0.342 -0.840; O 0.184 -3.205 -2.633; H 1.044 -3.472 -3.040; H -0.418 -3.975 -2.739; O 4.384 -2.215 -4.644; H 5.338 -2.362 -4.727; H 4.139 -1.546 -5.329; O 1.634 -2.576 1.858; H 1.275 -2.888 2.703; H 0.895 -2.664 1.206; O 3.860 0.996 0.533; H 3.878 1.495 -0.319; H 4.487 0.267 0.410; O 3.284 -0.176 -6.126; H 3.867 0.532 -6.440; H 2.878 0.172 -5.299; O 2.491 -4.107 -3.834; H 3.188 -3.490 -4.151; H 2.956 -4.733 -3.258; O 3.895 2.530 -1.762; H 3.733 2.070 -2.601; H 4.751 2.970 -1.883; O -1.438 -1.193 -3.366; H -0.737 -1.880 -3.206; H -1.275 -0.830 -4.250; O -2.919 1.498 5.906; H -2.511 0.915 6.567; H -2.620 2.390 6.149; O -3.462 -2.944 -2.521; H -2.867 -2.268 -2.913; H -2.969 -3.783 -2.648; O -2.955 -2.570 0.164; H -3.089 -1.628 0.387; H -3.209 -2.661 -0.788; O -1.764 -5.191 -2.826; H -1.827 -5.710 -3.643; H -1.773 -5.847 -2.110"}, {"species": "[Cu(C₂H₂N₃)(C₂H₃N₃)(H₂O)₃]⁺", "spin": "doublet", "spins_tried": ["doublet"], "ωB97M-V_⟨S²⟩": 0.752, "coordination_number": 5, "shape": "square pyramidal", "opposite_each_other": ["H₂O and ring N (like atom 1) of C₂H₂N₃", "H₂O and ring N (like atom 3) of C₂H₃N₃"], "bonds_to_the_centre": [{"donor": "ring N (like atom 1) of C₂H₂N₃", "B3LYP-D4_lengths_Å": [1.964], "ωB97M-V_bond_orders": [0.3]}, {"donor": "ring N (like atom 3) of C₂H₃N₃", "B3LYP-D4_lengths_Å": [1.996], "ωB97M-V_bond_orders": [0.24]}, {"donor": "H₂O", "B3LYP-D4_lengths_Å": [2.044, 2.046, 2.291], "ωB97M-V_bond_orders": [0.15, 0.17, 0.06]}], "ωB97M-V_charges_e": {"Cu": 1.39, "C₂H₂N₃": -0.71, "C₂H₃N₃": 0.15, "H₂O, on average": 0.05}, "ωB97M-V_spin_on_the_centre": 0.72, "the_ligands'_movable_protons_are_on": {"ring N (like atom 1)": 1}, "most_positive_proton": {"on": "O", "ωB97M-V_charge_e": 0.44, "B3LYP-D4_bond_length_Å": 0.972}, "ωB97M-V_levels_eV": {"highest filled": -9.639, "lowest empty": -0.642}, "ωB97M-V_dipole_D": 16.66, "ωB97M-V_SMD_solvation_energy_kJ_per_mol": -350.3, "B3LYP-D4_zero_point_energy_kJ_per_mol": 485.7, "symmetry_number": 0.5, "searched": {"relaxations by the learned potential": 264, "constitutions ranked by DFT": 32, "forms that DFT began to relax": 9}, "other_forms": [{"form": "[Cu(C₂H₂N₃)(C₂H₃N₃)(H₂O)₄]⁺", "spin": "doublet", "shape": "octahedral", "donors": {"ring N (like atom 1) of C₂H₂N₃": 1, "ring N (like atom 3) of C₂H₃N₃": 1, "H₂O": 4}, "the_ligands'_movable_protons_are_on": {"ring N (like atom 1)": 1}, "free_energy_above_it_with_no_outer_waters_kJ_per_mol": {"ωB97M-V": 6.1, "PBE0-D3(BJ)": 9.4, "r²SCAN-D4": 7.3, "LC-ωPBE-D3(BJ)": 12.0}}, {"form": "[Cu(C₂H₃N₃)₂(OH)(H₂O)]⁺", "spin": "doublet", "shape": "square planar", "donors": {"ring N (like atom 1) of C₂H₃N₃": 2, "H₂O": 1, "OH": 1}, "the_ligands'_movable_protons_are_on": {"ring N (like atom 3)": 2}, "free_energy_above_it_with_no_outer_waters_kJ_per_mol": {"ωB97M-V": 21.1, "PBE0-D3(BJ)": 21.6, "r²SCAN-D4": 19.0, "LC-ωPBE-D3(BJ)": 15.6}}], "B3LYP-D4_harmonic_wavenumbers_cm⁻¹": "19i 25 37 45 54 69 86 103 128 135 149 188 208 210 216 234 248 290 317 349 366 405 416 461 617 638 649 662 672 694 703 893 900 905 908 951 986 993 1020 1032 1081 1106 1163 1195 1198 1222 1291 1321 1336 1346 1427 1430 1517 1530 1572 1578 1578 1588 3153 3244 3261 3279 3294 3580 3739 3760 3783 3813 3838", "B3LYP-D4_atoms_Å": "Cu 0.000 0.000 0.000; C 1.092 -3.518 -1.564; N 1.968 -3.625 -0.536; C 1.766 -2.486 0.143; N 0.825 -1.729 -0.433; N 0.385 -2.393 -1.537; H 0.967 -4.270 -2.343; H 2.291 -2.193 1.051; C 2.488 0.911 1.463; N 1.236 0.367 1.523; C 1.054 0.073 2.810; N 2.152 0.434 3.474; N 3.073 0.967 2.641; H 2.951 1.259 0.541; H 0.174 -0.382 3.260; O -0.982 -0.177 -1.787; O -1.749 -0.749 1.275; O -0.648 1.938 0.062; H 2.334 0.346 4.474; H -1.949 -0.183 -1.698; H -0.709 -1.108 -2.036; H -2.081 -1.607 0.966; H -2.523 -0.164 1.259; H -1.484 2.101 -0.407; H -0.776 2.294 0.958", "forms_compared_with_outer_waters": {"about": "Each is from its own search, and as DFT left it. Their free energies are by ωB97M-V and the learned potential's vibrations, and are unsure by about 10 kJ/mol. ", "forms": [{"form": "[Cu(C₂H₂N₃)(C₂H₃N₃)(H₂O)₃]⁺", "spin": "doublet", "shape": "square pyramidal", "donors": {"ring N (like atom 1) of C₂H₂N₃": 1, "ring N (like atom 3) of C₂H₃N₃": 1, "H₂O": 3}, "the_ligands'_movable_protons_are_on": {"ring N (like atom 1)": 1}, "free_energy_kJ_per_mol": 0}, {"form": "[Cu(C₂H₂N₃)(C₂H₃N₃)(H₂O)₄]⁺", "spin": "doublet", "shape": "octahedral", "donors": {"ring N (like atom 1) of C₂H₂N₃": 1, "ring N (like atom 3) of C₂H₃N₃": 1, "H₂O": 4}, "the_ligands'_movable_protons_are_on": {"ring N (like atom 1)": 1}, "free_energy_kJ_per_mol": 8}]}, "its_clusters_with_outer_waters": [{"hydrogen_bonds_given_to_the_outer_waters": 6, "hydrogen_bonds_taken_from_them": 3, "ωB97M-V_charge_on_them_e": 0.26, "B3LYP-D4_bonds_to_the_centre_Å": {"ring N (like atom 1) of C₂H₂N₃": [1.984], "ring N (like atom 3) of C₂H₃N₃": [2.008], "H₂O": [2.004, 2.038, 2.296]}, "ωB97M-V_chemical_potential_less_that_with_no_outer_waters_kJ_per_mol": -20.1}], "the_first_cluster's_B3LYP-D4_atoms_Å": "Cu 0.000 0.000 0.000; C 1.385 -3.447 -1.540; N 2.195 -3.513 -0.456; C 1.932 -2.365 0.188; N 1.020 -1.639 -0.460; N 0.663 -2.334 -1.576; H 1.324 -4.219 -2.307; H 2.394 -2.059 1.124; C 1.935 1.407 1.878; N 1.077 0.371 1.653; C 1.038 -0.289 2.812; N 1.838 0.329 3.678; N 2.416 1.409 3.106; H 2.192 2.153 1.128; H 0.463 -1.185 3.030; O -0.856 -0.194 -1.839; O -1.626 -1.114 1.178; O -0.780 1.839 0.164; H 2.034 0.072 4.671; H -1.861 -0.259 -1.806; H -0.503 -1.080 -2.117; H -1.387 -2.074 1.193; H -2.549 -1.100 0.833; H -1.564 2.082 -0.389; H -0.972 2.124 1.100; O 2.827 -5.587 1.210; H 2.679 -4.889 0.507; H 2.659 -6.433 0.769; O -0.811 2.115 -3.396; H -1.062 1.911 -4.309; H -0.700 1.240 -2.959; O -2.778 2.545 -1.552; H -3.176 3.427 -1.490; H -2.168 2.565 -2.331; O -3.490 -0.128 -1.794; H -3.840 -0.525 -0.962; H -3.503 0.842 -1.656; O 0.752 -4.737 2.797; H 1.499 -5.115 2.266; H 0.444 -5.466 3.357; O -2.236 0.134 3.492; H -1.929 -0.411 2.719; H -1.907 -0.315 4.285; O -4.916 0.141 2.821; H -5.452 -0.333 3.475; H -4.000 0.142 3.189; O -3.902 -3.909 1.302; H -4.236 -4.615 0.729; H -2.919 -3.971 1.243; O -1.265 2.557 2.703; H -0.417 2.747 3.133; H -1.573 1.705 3.102; O -4.333 -1.296 0.538; H -4.286 -2.252 0.782; H -4.631 -0.816 1.348; O -1.141 -3.798 1.105; H -0.461 -4.167 1.730; H -0.834 -4.039 0.217; O 2.420 -0.321 6.320; H 1.760 -0.007 6.958; H 2.472 -1.278 6.473"}], "run_times": ["a search by a learned potential (OrbMol-v2, with a cheap continuum), with single points by B3LYP-D4 in C-PCM water in PySCF (29 atoms): 729 s on 16 vCPUs (Intel Xeon).", "relaxation of the likeliest forms by B3LYP-D4 in C-PCM water, in PySCF, 5 runs (23 to 29 atoms): 100 to 1,208 s each on 16 vCPUs (AMD EPYC, Intel Xeon).", "a search by a learned potential (OrbMol-v2, with a cheap continuum), with single points and forces by B3LYP-D4 in C-PCM water in PySCF, 3 runs (28 to 29 atoms): 1,102 to 1,318 s each on 16 vCPUs (AMD EPYC).", "a search by a learned potential (OrbMol-v2, with a cheap continuum), with single points by B3LYP-D4 in C-PCM water in PySCF (3 atoms): 18 s on 8 vCPUs (AMD EPYC).", "relaxation of the likeliest forms by B3LYP-D4 in C-PCM water, in PySCF (3 atoms): 17 s on 4 vCPUs (AMD EPYC).", "vibrations by B3LYP-D4 in C-PCM water, in PySCF (3 atoms): 5 s on 4 vCPUs (AMD EPYC).", "def2-TZVPD single points in PySCF, in four functionals in SMD water, and in ωB97M-V also in C-PCM and a vacuum, 4 runs (3 to 23 atoms): 11 to 1,677 s each on 4 vCPUs (AMD EPYC).", "def2-TZVPD single points in PySCF, in four functionals in SMD water, and in ωB97M-V also in C-PCM and a vacuum, 8 runs (25 to 29 atoms): 822 to 1,445 s each on 8 vCPUs (AMD EPYC, Intel Xeon).", "vibrations by B3LYP-D4 in C-PCM water, in PySCF, 4 runs (22 to 26 atoms): 768 to 1,538 s each on 16 vCPUs (AMD EPYC, Intel Xeon).", "vibrations by B3LYP-D4 in C-PCM water, in PySCF, 3 runs (28 to 29 atoms): 970 to 993 s each on 32 vCPUs (AMD EPYC).", "a search of outer waters by a learned potential (OrbMol-v2, with a cheap continuum), 4 runs (61 to 65 atoms): 1,342 to 1,615 s each on 32 vCPUs (AMD EPYC).", "relaxation with outer waters by B3LYP-D4 in C-PCM water, in PySCF, 4 runs (61 to 65 atoms): 1,371 to 2,765 s each on 32 vCPUs (AMD EPYC).", "def2-TZVPD single points in PySCF, in three functionals in SMD water, 4 runs (61 to 65 atoms): 1,773 to 2,434 s each on 32 vCPUs (AMD EPYC, Intel Xeon).", "vibrations with outer waters by B3LYP-D4 in C-PCM water, in PySCF, 10 runs (61 to 62 atoms): 2,551 to 4,222 s each on 32 vCPUs (AMD EPYC, Intel Xeon)."]}